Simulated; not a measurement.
{"material": "amorphous Ta₀.₉Be₀.₁O₂.₃₅ on monolayer MoS₂", "family": "amorphous insulators on monolayer channels", "design": {"channel": "MoS2", "host": "Ta", "guest": "Be", "share": 0.1, "nitrogen": 0}, "what": "one periodic stack of amorphous Ta₀.₉Be₀.₁O₂.₃₅ and monolayer MoS₂, with two interfaces", "formula": "Be3Mo12Ta30H8O82S24", "method": "A stack is periodic, with one perfect trigonal prismatic sheet of 12 formula units between the two faces of a film of the insulator. The film was melted and quenched alone by the learned potential PET-MAD, with every mass set to 25 u, and four hydrogens on each face, which extra anions balance (two H₂O in an oxide). Restraints kept it within 21 Å, the anions apart, and each hydrogen on an anion near its face. That potential, with D3's dispersion, laid the sheet on the film and set the stack's height. Then r²SCAN+rVV10 relaxed its atoms for up to about eight steps at Γ, and r²SCAN at one other k-point lined up the sheet and the film's middle by the potentials at their atoms. The insulator's edges are medians over 6 cells of the glass alone, which PET-MAD quenched and r²SCAN relaxed. They are from PBE0 with 1/ε∞ of exact exchange, in one snapshot of PET-MAD's zero-point and 300 K vibrations. The sheet is cut from the 2H crystal, as r²SCAN+rVV10 relaxes that. Its edges are the free sheet's in HSE06, each moved as spin–orbit coupling moves r²SCAN's. The code is our DFT code, but for the crystal, the spin–orbit shifts and the glass's ε∞, which are VASP's.", "check_against_measurements": {"summary": "This method failed its check, against 20 barriers for holes by photoemission on MoS₂ and WS₂ of one or more layers. A change of insulator was 1.31 eV off (root mean square), where 0.5 was allowed and predicting no change gives 1.28. The values were 1.0 eV off, and the worst, one each of TiO₂ and ZnO, 2.5 eV. Three changes of channel on silica were 0.95 eV off, against 0.57. Six conduction edges by internal photoemission were from 0.4 eV too low to 1.4 eV too high. These figures are from before hydrogen was tethered to the anions in the melt. The channel's gap, which the barrier for electrons subtracts, is unchecked, as are the density, the permittivity and the bonds.", "properties": {}}, "caveats": ["The barriers rest on the dipoles of the film's faces, which the potential and the assumed amount of hydrogen set, and the standard errors leave that out. The potential feels no long-range field, and nothing keeps a film unpolarised. So a stack's barriers are for the film's middle, between faces whose own can differ by 2 eV. An insulator that is grown on a sheet may meet it quite differently, and its screening of the sheet's gap isn't included.", "A stack has a gap if r²SCAN gives it over 0.3 eV at its one k-point. The others are averaged in, and the mean is unsound if they are the majority.", "By our own rule, a cell is partly crystallised if its cations' strongest Bragg peak is over half a perfect crystal's. Glassy ones have 0.15 to 0.4 of it, and some lie between.", "The hybrid's gaps of these glasses can miss those of real films by about 2 eV either way. Silica's is 9.9 eV against a measured 8.9 (Afanas'ev and Stesmans, 2000).", "The quick quench leaves defects in some films, such as molecules of water, or silicon with under four anions."], "this_stack": {"electron_barrier_ev": 0.82, "hole_barrier_ev": 2.557, "r2scan_gap_at_one_k_point_ev": 2.126}, "mean_of_all_stacks": {"electron_barrier_ev": 1.167, "hole_barrier_ev": 2.209, "percent_with_a_gap": 100.0}, "partly_crystallised": false, "strongest_bragg_peak_of_the_cations": 0.375, "closest_pair_across_without_hydrogen": {"atoms": "S–O", "angstrom": 2.98}, "hydrogens_on_no_anion": 0, "oxygens_with_two_or_more_hydrogens": 2, "quench_ps": 14.1, "structure_from_learned_potential": {"lattice_angstrom": [[11.0, 0.0, 0.0], [-5.5, 9.526, 0.0], [0.0, 0.0, 24.791]], "sites_fractional": [["Mo", 0.1857, 0.6804, 0.0618], ["S", 0.8521, 0.3455, 0.9978], ["S", 0.8514, 0.3461, 0.1232], ["Mo", 0.3523, 0.0147, 0.0618], ["S", 0.0209, 0.6814, 0.9985], ["S", 0.0189, 0.6809, 0.1235], ["Mo", 0.1847, 0.1799, 0.0615], ["S", 0.8523, 0.8481, 0.9987], ["S", 0.8532, 0.8481, 0.1242], ["Mo", 0.351, 0.5115, 0.0625], ["S", 0.0181, 0.1792, 0.9985], ["S", 0.018, 0.1803, 0.1242], ["Mo", 0.5189, 0.8477, 0.0622], ["S", 0.1863, 0.5133, 0.9995], ["S", 0.1834, 0.5122, 0.1244], ["Mo", 0.5192, 0.3466, 0.0612], ["S", 0.1863, 0.0144, 0.9986], ["S", 0.1853, 0.014, 0.1244], ["Mo", 0.6881, 0.6807, 0.0614], ["S", 0.3518, 0.3471, 0.9989], ["S", 0.3523, 0.3458, 0.1247], ["Mo", 0.852, 0.0139, 0.0615], ["S", 0.5188, 0.6785, 0.001], ["S", 0.5199, 0.6801, 0.1245], ["Mo", 0.6851, 0.1796, 0.0608], ["S", 0.352, 0.8481, 0.9997], ["S", 0.3519, 0.8478, 0.1246], ["Mo", 0.8533, 0.5132, 0.0603], ["S", 0.5181, 0.1798, 0.9985], ["S", 0.52, 0.181, 0.1242], ["Mo", 0.0195, 0.848, 0.0611], ["S", 0.686, 0.5139, 0.998], ["S", 0.6884, 0.5143, 0.1227], ["Mo", 0.0176, 0.3453, 0.0611], ["S", 0.6846, 0.0121, 0.9987], ["S", 0.686, 0.015, 0.1242], ["Ta", 0.5456, 0.6362, 0.3714], ["O", 0.7727, 0.4502, 0.3279], ["Ta", 0.193, 0.8843, 0.6539], ["Ta", 0.7295, 0.5731, 0.6352], ["O", 0.0031, 0.5529, 0.7803], ["O", 0.3745, 0.0667, 0.6648], ["Ta", 0.6143, 0.874, 0.5713], ["O", 0.7712, 0.052, 0.5594], ["O", 0.2317, 0.272, 0.6494], ["O", 0.8407, 0.1525, 0.7971], ["O", 0.809, 0.4967, 0.6788], ["O", 0.3919, 0.4478, 0.3735], ["Ta", 0.9048, 0.6206, 0.7431], ["Ta", 0.2911, 0.0681, 0.4311], ["O", 0.4087, 0.1298, 0.4942], ["Ta", 0.2143, 0.4315, 0.3512], ["O", 0.6873, 0.1035, 0.4267], ["O", 0.6999, 0.2592, 0.519], ["Ta", 0.3997, 0.2729, 0.6576], ["O", 0.6158, 0.2092, 0.7307], ["O", 0.5098, 0.6291, 0.4569], ["O", 0.207, 0.2433, 0.8515], ["O", 0.1317, 0.9022, 0.4514], ["Ta", 0.3726, 0.0393, 0.3053], ["O", 0.857, 0.3877, 0.428], ["O", 0.0788, 0.2839, 0.3965], ["O", 0.3139, 0.5386, 0.6193], ["O", 0.9188, 0.2403, 0.4893], ["O", 0.7149, 0.844, 0.78], ["O", 0.3458, 0.5237, 0.8243], ["O", 0.1579, 0.8191, 0.5833], ["Ta", 0.6567, 0.6124, 0.4916], ["Ta", 0.5024, 0.7314, 0.816], ["O", 0.5306, 0.4659, 0.6574], ["O", 0.8817, 0.6815, 0.4911], ["Ta", 0.3579, 0.653, 0.6785], ["O", 0.3903, 0.6291, 0.3213], ["Ta", 0.5389, 0.9602, 0.3913], ["Ta", 0.6592, 0.0963, 0.785], ["O", 0.4777, 0.9463, 0.3142], ["O", 0.7191, 0.4954, 0.7771], ["O", 0.4244, 0.7404, 0.8959], ["O", 0.2197, 0.9127, 0.2614], ["Be", 0.0312, 0.0537, 0.6963], ["O", 0.0599, 0.7376, 0.698], ["O", 0.4771, 0.3759, 0.8407], ["O", 0.2164, 0.0246, 0.3486], ["O", 0.9007, 0.7579, 0.2569], ["O", 0.9331, 0.9804, 0.453], ["O", 0.1258, 0.2004, 0.5281], ["O", 0.5573, 0.9292, 0.8222], ["O", 0.757, 0.7113, 0.6874], ["O", 0.6581, 0.6242, 0.3196], ["O", 0.8921, 0.7217, 0.8933], ["O", 0.0406, 0.3164, 0.5937], ["O", 0.873, 0.9972, 0.6819], ["O", 0.3158, 0.726, 0.8039], ["Ta", 0.7062, 0.8547, 0.705], ["O", 0.6036, 0.8335, 0.3752], ["O", 0.603, 0.4458, 0.232], ["O", 0.6837, 0.7528, 0.5438], ["O", 0.5312, 0.9777, 0.6071], ["O", 0.6085, 0.2073, 0.8302], ["O", 0.1077, 0.9885, 0.6659], ["O", 0.2435, 0.5636, 0.4145], ["O", 0.6279, 0.7065, 0.8634], ["O", 0.0706, 0.4877, 0.3319], ["O", 0.8975, 0.6983, 0.5982], ["O", 0.2737, 0.4881, 0.5187], ["O", 0.5699, 0.7785, 0.642], ["Ta", 0.0005, 0.661, 0.5437], ["O", 0.4926, 0.6905, 0.7366], ["O", 0.0635, 0.0647, 0.2533], ["Ta", 0.5451, 0.2939, 0.5322], ["Ta", 0.5596, 0.325, 0.7889], ["O", 0.9319, 0.996, 0.8594], ["O", 0.2089, 0.5203, 0.7235], ["Ta", 0.0338, 0.1688, 0.8188], ["Be", 0.3418, 0.3832, 0.8421], ["Ta", 0.0536, 0.9212, 0.2876], ["O", 0.3843, 0.3094, 0.5696], ["O", 0.9272, 0.4747, 0.5621], ["Ta", 0.042, 0.1746, 0.4605], ["Ta", 0.3094, 0.6544, 0.4787], ["O", 0.0643, 0.3597, 0.8273], ["O", 0.4612, 0.792, 0.5274], ["O", 0.9162, 0.7698, 0.7843], ["O", 0.1509, 0.664, 0.5007], ["O", 0.8847, 0.5177, 0.2284], ["O", 0.7359, 0.6882, 0.4191], ["O", 0.3121, 0.7902, 0.6713], ["Ta", 0.9307, 0.4995, 0.3701], ["Ta", 0.8653, 0.2641, 0.566], ["O", 0.3929, 0.8425, 0.4353], ["Ta", 0.1713, 0.5387, 0.7966], ["Ta", 0.5842, 0.1162, 0.6583], ["Ta", 0.7583, 0.5579, 0.2688], ["Ta", 0.8293, 0.7984, 0.8469], ["Be", 0.7813, 0.2425, 0.4591], ["O", 0.184, 0.3243, 0.2903], ["O", 0.1135, 0.6008, 0.8807], ["Ta", 0.2319, 0.3575, 0.5764], ["O", 0.4175, 0.2757, 0.7344], ["O", 0.6592, 0.5034, 0.5603], ["O", 0.2266, 0.1897, 0.4357], ["O", 0.4649, 0.2013, 0.2678], ["O", 0.5577, 0.2583, 0.6136], ["Ta", 0.9395, 0.8182, 0.4206], ["O", 0.7704, 0.2268, 0.6331], ["O", 0.5683, 0.4142, 0.4727], ["O", 0.0719, 0.1273, 0.7522], ["O", 0.9903, 0.6865, 0.386], ["O", 0.6273, 0.995, 0.7119], ["O", 0.4472, 0.0908, 0.3843], ["O", 0.9455, 0.8943, 0.354], ["H", 0.3926, 0.7142, 0.3099], ["H", 0.9845, 0.5777, 0.2268], ["H", 0.1409, 0.234, 0.2705], ["H", 0.5171, 0.3013, 0.251], ["H", 0.45, 0.6995, 0.9256], ["H", 0.0614, 0.6512, 0.8789], ["H", 0.0554, 0.5183, 0.9022], ["H", 0.3252, 0.7104, 0.8979]]}, "structure_after_r2scan": {"lattice_angstrom": [[11.0, 0.0, 0.0], [-5.5, 9.526, 0.0], [0.0, 0.0, 24.791]], "sites_fractional": [["Mo", 0.2563, 0.7339, 0.0691], ["S", 0.9232, 0.3998, 0.0051], ["S", 0.9227, 0.4001, 0.1313], ["Mo", 0.4229, 0.0674, 0.069], ["S", 0.0907, 0.7343, 0.0055], ["S", 0.0884, 0.7326, 0.1319], ["Mo", 0.2556, 0.2331, 0.0686], ["S", 0.9243, 0.9014, 0.0057], ["S", 0.9224, 0.8997, 0.1314], ["Mo", 0.4225, 0.5661, 0.0687], ["S", 0.089, 0.2329, 0.0054], ["S", 0.0888, 0.2331, 0.1319], ["Mo", 0.5892, 0.9004, 0.0687], ["S", 0.2554, 0.5664, 0.0062], ["S", 0.2557, 0.5662, 0.1319], ["Mo", 0.5898, 0.4007, 0.0686], ["S", 0.2565, 0.0669, 0.0057], ["S", 0.2558, 0.0668, 0.1319], ["Mo", 0.7572, 0.7338, 0.0678], ["S", 0.4225, 0.3997, 0.0055], ["S", 0.4219, 0.3995, 0.1313], ["Mo", 0.9226, 0.0666, 0.0687], ["S", 0.5894, 0.7333, 0.0058], ["S", 0.5904, 0.7332, 0.1313], ["Mo", 0.756, 0.2334, 0.0682], ["S", 0.4225, 0.9012, 0.0061], ["S", 0.4231, 0.9008, 0.1322], ["Mo", 0.9232, 0.567, 0.0679], ["S", 0.5889, 0.2336, 0.0056], ["S", 0.5906, 0.2345, 0.1317], ["Mo", 0.0897, 0.9003, 0.0687], ["S", 0.756, 0.566, 0.0049], ["S", 0.7583, 0.5689, 0.1306], ["Mo", 0.0891, 0.3993, 0.0686], ["S", 0.7556, 0.0661, 0.0055], ["S", 0.756, 0.0672, 0.1316], ["Ta", 0.516, 0.6161, 0.3735], ["O", 0.7181, 0.4133, 0.3292], ["Ta", 0.1688, 0.8701, 0.6488], ["Ta", 0.7093, 0.5559, 0.6335], ["O", 0.9921, 0.5496, 0.7794], ["O", 0.3525, 0.0479, 0.6621], ["Ta", 0.5939, 0.8595, 0.5678], ["O", 0.7497, 0.0346, 0.5566], ["O", 0.2097, 0.2621, 0.6471], ["O", 0.8243, 0.1465, 0.7899], ["O", 0.7959, 0.4843, 0.6753], ["O", 0.369, 0.4273, 0.3745], ["Ta", 0.8865, 0.6069, 0.7415], ["Ta", 0.2667, 0.0257, 0.4302], ["O", 0.3832, 0.106, 0.4937], ["Ta", 0.1944, 0.4155, 0.3483], ["O", 0.663, 0.0888, 0.4238], ["O", 0.6785, 0.2427, 0.5151], ["Ta", 0.3727, 0.2521, 0.6551], ["O", 0.5935, 0.1931, 0.7266], ["O", 0.4822, 0.6034, 0.4592], ["O", 0.1923, 0.2301, 0.8421], ["O", 0.0964, 0.8649, 0.4498], ["Ta", 0.3467, 0.0207, 0.3014], ["O", 0.837, 0.3707, 0.4228], ["O", 0.0718, 0.2724, 0.3977], ["O", 0.296, 0.5249, 0.6175], ["O", 0.8971, 0.2208, 0.4863], ["O", 0.6993, 0.8361, 0.7758], ["O", 0.3307, 0.5124, 0.821], ["O", 0.1371, 0.8035, 0.5782], ["Ta", 0.6338, 0.5922, 0.492], ["Ta", 0.4868, 0.7213, 0.814], ["O", 0.5103, 0.4434, 0.6557], ["O", 0.852, 0.6571, 0.4879], ["Ta", 0.3377, 0.6405, 0.6763], ["O", 0.3713, 0.6045, 0.3156], ["Ta", 0.5073, 0.9495, 0.3905], ["Ta", 0.6407, 0.0832, 0.7811], ["O", 0.4509, 0.9278, 0.313], ["O", 0.6999, 0.4775, 0.772], ["O", 0.4207, 0.7247, 0.8979], ["O", 0.1915, 0.8916, 0.2583], ["Be", 0.0129, 0.0468, 0.6875], ["O", 0.0358, 0.7336, 0.6954], ["O", 0.4626, 0.366, 0.8371], ["O", 0.1881, 0.9877, 0.3476], ["O", 0.8677, 0.7449, 0.2535], ["O", 0.9073, 0.9588, 0.4522], ["O", 0.1085, 0.1869, 0.5255], ["O", 0.5445, 0.9183, 0.8208], ["O", 0.7337, 0.6932, 0.6853], ["O", 0.6345, 0.6122, 0.3208], ["O", 0.8807, 0.7354, 0.8974], ["O", 0.0177, 0.2953, 0.5916], ["O", 0.8516, 0.9795, 0.6743], ["O", 0.3013, 0.7162, 0.8049], ["Ta", 0.6868, 0.8404, 0.7011], ["O", 0.5539, 0.8066, 0.3811], ["O", 0.5949, 0.4295, 0.2301], ["O", 0.6577, 0.729, 0.5453], ["O", 0.5067, 0.9573, 0.6038], ["O", 0.5873, 0.1921, 0.8262], ["O", 0.0939, 0.986, 0.6566], ["O", 0.2468, 0.5689, 0.4089], ["O", 0.6132, 0.6905, 0.8586], ["O", 0.0485, 0.465, 0.333], ["O", 0.877, 0.6803, 0.5949], ["O", 0.2446, 0.4803, 0.5174], ["O", 0.547, 0.7635, 0.6393], ["Ta", 0.9781, 0.6444, 0.5394], ["O", 0.4742, 0.6814, 0.7345], ["O", 0.0451, 0.0516, 0.2541], ["Ta", 0.5205, 0.2729, 0.5292], ["Ta", 0.5381, 0.3087, 0.7851], ["O", 0.9128, 0.9927, 0.8534], ["O", 0.1912, 0.5096, 0.7227], ["Ta", 0.0175, 0.1602, 0.8117], ["Be", 0.3265, 0.3714, 0.8373], ["Ta", 0.0265, 0.9004, 0.285], ["O", 0.36, 0.2937, 0.5672], ["O", 0.9081, 0.4576, 0.5581], ["Ta", 0.0232, 0.1527, 0.4589], ["Ta", 0.2915, 0.6451, 0.4761], ["O", 0.0466, 0.3486, 0.8258], ["O", 0.4529, 0.7906, 0.5171], ["O", 0.896, 0.7518, 0.7846], ["O", 0.1279, 0.6467, 0.4967], ["O", 0.8942, 0.519, 0.2556], ["O", 0.7063, 0.6747, 0.4192], ["O", 0.2848, 0.772, 0.6676], ["Ta", 0.8936, 0.4721, 0.3616], ["Ta", 0.8459, 0.2495, 0.5617], ["O", 0.3499, 0.8551, 0.4347], ["Ta", 0.1567, 0.5291, 0.7965], ["Ta", 0.5605, 0.0972, 0.6549], ["Ta", 0.7322, 0.5453, 0.2733], ["Ta", 0.8145, 0.7931, 0.8455], ["Be", 0.76, 0.2279, 0.4556], ["O", 0.1661, 0.3051, 0.289], ["O", 0.1072, 0.5832, 0.8829], ["Ta", 0.2118, 0.3456, 0.5743], ["O", 0.3911, 0.2546, 0.7319], ["O", 0.6366, 0.4814, 0.559], ["O", 0.1961, 0.1431, 0.4341], ["O", 0.4368, 0.1817, 0.2627], ["O", 0.5298, 0.2367, 0.61], ["Ta", 0.9113, 0.7968, 0.417], ["O", 0.7441, 0.2092, 0.6276], ["O", 0.5456, 0.394, 0.4706], ["O", 0.0488, 0.1169, 0.744], ["O", 0.945, 0.6575, 0.3778], ["O", 0.6049, 0.979, 0.7085], ["O", 0.4279, 0.0872, 0.3792], ["O", 0.9193, 0.8788, 0.3519], ["H", 0.3789, 0.6936, 0.306], ["H", 0.9803, 0.5822, 0.2369], ["H", 0.1203, 0.2107, 0.2714], ["H", 0.4965, 0.2833, 0.247], ["H", 0.4649, 0.6933, 0.9242], ["H", 0.0744, 0.6505, 0.8864], ["H", 0.0406, 0.5014, 0.9031], ["H", 0.3215, 0.6844, 0.9053]]}, "definitions": "The barrier for holes is the channel's valence edge less the insulator's, and that for electrons is the insulator's conduction edge less the channel's. By our own rule, the glass's valence edge passes over one filled level for every 20 anions, which in oxides usually puts it 0.2 to 0.7 eV under the highest, and with nitrogen can put it further. Its conduction edge passes over up to as many empty levels that are spread over fewer than ten atoms.", "run_times": ["r²SCAN and HSE06 on the channel in our DFT code, 2 runs (3 to 12 atoms): 8 to 30 s each on 16 vCPUs (AMD EPYC, Intel Xeon).", "melt, quench and vibrations of the glass with PET-MAD, 6 runs (97 atoms): 1,395 to 1,918 s each on 4 vCPUs (AMD EPYC).", "r²SCAN relaxation of the glass in our DFT code, 6 runs (97 atoms): 263 to 558 s each on 16 vCPUs (AMD EPYC, Intel Xeon).", "levels of the glass in our DFT code, once with HSE06 and twice with dielectric-dependent PBE0, 6 runs (97 atoms): 185 to 330 s each on 16 vCPUs (AMD EPYC).", "melt and quench of the film with PET-MAD, 16 runs (123 atoms): 1,360 to 2,225 s each on 4 vCPUs (AMD EPYC).", "relaxation of the sheet on the film with PET-MAD and D3, 16 runs (159 atoms): 484 to 1,127 s each on 4 vCPUs (AMD EPYC).", "r²SCAN+rVV10 relaxation of the stack in our DFT code, 16 runs (159 atoms): 62 to 156 s each on 16 vCPUs (AMD EPYC, Intel Xeon)."]}